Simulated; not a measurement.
{"formula": "ScZrPd", "space_group": "P4mm", "property": "plasma frequency and Fermi velocity", "method": {"name": "r²SCAN", "program": "The DFT code and BoltzTraP2 26.3.1", "known_error": "In our tests on 28 metals, its plasma frequencies missed the measured ones by 13% in the median and were mostly too high, most of all in the magnets Fe and FeSn, at 1.7 and 2.6 times the measured."}, "notes": ["BoltzTraP2 interpolated the bands from 164 irreducible k-points. The sums over the Fermi surface are at 300 K, without spin–orbit coupling. The plasma frequency is Drude's, unscreened. All electrons are taken to have one mean free path λ, which isn't calculated. Correlations that make electrons heavier are left out.", "These are the figures of the magnetic order that is given, and can change much with that order."], "caution": "The crystal's structure or ground state is in some doubt; see the notes after the results.", "structure": {"cell": {"a": 3.27, "c": 11.189}, "sites": [["Sc", "1a", 0, 0, 0], ["Sc", "1a", 0, 0, 0.2959], ["Zr", "1a", 0, 0, 0.6026], ["Zr", "1b", 0.5, 0.5, 0.7923], ["Pd", "1b", 0.5, 0.5, 0.1488], ["Pd", "1b", 0.5, 0.5, 0.4437]], "relaxed_in": "r²SCAN", "starting_structure": "a calculated one from the Alexandria database"}, "values": {"plasma_frequency_eV": 3.85, "rms_fermi_velocity_1e5_m_per_s": 3.96, "resistivity_times_mean_free_path_1e-16_ohm_m2": 14.1, "lowest_plasma_frequency_eV": 3.44, "highest_plasma_frequency_eV": 4.04, "resistivity_times_mean_free_path_along_best_axis_1e-16_ohm_m2": 13.6, "resistivity_times_mean_free_path_along_worst_axis_1e-16_ohm_m2": 15.5, "spin_polarisation_of_current_percent": 1}, "ground_state": {"method": "r²SCAN", "program": "dft", "energy_above_hull_meV_per_atom": 52, "magnetic_order": "ferromagnetic", "kind_of_order_is_decided_in_this_method": false}, "notes_on_the_results": {"notes": ["The plasma frequency is 4.04 eV in the ab plane and 3.44 along c, with a root mean square of 3.85.", "The resistivity times λ is 13.6 × 10⁻¹⁶ Ω m² in the ab plane and 15.5 along c, with a harmonic mean of 14.1.", "The mean plasma frequency is 2.73 eV for the majority spin and 2.72 eV for the minority spin, which add in squares. In these sums the two spins have 0.41 and 0.31 states per eV and atom, with root-mean-square velocities of 3.71 and 4.26 × 10⁵ m/s. With one relaxation time, the current's spin polarisation is 1%, in favour of the majority spin.", "The remaining notes are on the crystal's structure and ground state.", "The magnetic order is undecided, since the lowest states are too close to rank with confidence. DFT often gives a metal weak moments that the real one lacks, so this one's may not be real."]}, "run_times": {"this_property": ["r²SCAN single point with band energies, 3 runs (6 atoms, 968 k-points, spin-polarised): from 11 s (bands at 164 k-points) to 41 s (bands at 320 k-points) on 16 vCPUs, summing to 73 s.", "BoltzTraP2, band interpolation and Boltzmann transport, 2 runs (6 atoms, 12 bands): 6 s (72 irreducible k-points) and 6 s (164 irreducible k-points) on 4 vCPUs (Intel Xeon).", "Together these used 20 vCPU-minutes."]}}